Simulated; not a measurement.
{"formula": "Y3GaC", "space_group": "Pm-3m", "property": "Bader charges", "method": {"name": "r²SCAN, with Bader's analysis of the density", "program": "our DFT code", "known_error": "In our tests on over 100 crystals, our DFT code's and VASP's mean charges of an element differed by 0.01 e in the median, and by about 0.3 e at most, in perchlorates, where our DFT code's match a calculation with all the electrons."}, "notes": ["A Bader charge is not an oxidation state: in a salt it's usually smaller, and in an alloy it also counts how the atoms share the space.", "Our own script averages the atoms' charges, and gives any maximum of the density on a bond between two like atoms of a non-metal or metalloid to those atoms.", "Electrons between the atoms, as in an electride, count as an atom's unless the density has a maximum there.", "The remaining notes are on the crystal's structure and ground state.", "A real form can lie above another if it is made at high pressure or temperature. DFT can also misrank two forms, as r²SCAN puts rutile above anatase, and hcp Co above bcc."], "caution": "The crystal's structure or ground state is in some doubt; see the notes after the results.", "values": {"mean_charges_e": {"Y": 1.6, "Ga": -2.39, "C": -2.4}, "mean_basin_volumes_Å3": {"Y": 17.3, "Ga": 43.2, "C": 19.2}}, "structure": {"cell": {"a": 4.855}, "sites": [["Y", "3c", 0, 0.5, 0.5], ["Ga", "1a", 0, 0, 0], ["C", "1b", 0.5, 0.5, 0.5]], "relaxed_in": "r²SCAN", "starting_structure": "a calculated one from the Materials Project"}, "ground_state": {"method": "r²SCAN", "program": "our DFT code", "energy_above_hull_meV_per_atom": 8, "magnetic_order": "none"}, "notes_on_the_results": {"notes": ["The remaining notes are on the crystal's structure and ground state.", "The crystal lies 8 meV per atom above another structure of this formula, one built by analogy with a form of Y₃CdC, in space group Imma.", "The ground state's bands, in r²SCAN, touch or overlap only slightly, and that functional can close a real gap."]}, "run_times": {"this_property": ["Our DFT code, r²SCAN single point with Bader charges (5 atoms, 686 k-points): 3 s on 4 vCPUs (AMD EPYC)."]}}